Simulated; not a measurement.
{"formula": "Ga7BN8", "space_group": "Cm", "property": "point defect", "of": {"defect": "Be on B's site"}, "method": {"name": "HSE06 supercell at one k-point, with the atoms relaxed from where r²SCAN left them after a search in PBEsol, and corrected for its size, with r²SCAN's changes of energy in a larger supercell of 128 atoms", "program": "VASP 6.6.1, with our DFT code for the band gap and the permittivities, and pydefect 0.10.1 for the correction", "known_error": "Only two deep acceptors' levels were checked, which were 0.06 and 0.13 eV deeper than measured; those tests had no larger supercell and no relaxation in the hybrid."}, "notes": ["Charges from +1 to −1 were calculated, in a supercell of 64 atoms whose images lie 9.6 Å apart. There, at one mean-value k-point, away from Γ, VASP relaxed twelve defect structures with PBEsol, and then, with r²SCAN, the best at each charge that the defect held. A relaxation stops, often at its first step in the second functional, once it is predicted to gain under 4 meV more in the first or 8 meV in the second, and that gain is counted. One that runs out of steps may have up to 50 meV left. The size correction (after Kumagai and Oba) uses a static permittivity of 10.2 to 10.7 by axis.", "Only the nearest neighbours are listed, so longer bonds may be left out.", "The remaining notes are on the crystal's structure and ground state.", "The gap in r²SCAN is typically 20 to 30% too narrow, by our tests."], "caution": "Some of these results are doubtful; see the notes after them.", "values": {"host_band_gap_eV": 3.43, "stable_charges": [0, -1], "transition_levels": [{"charges": "0/-1", "above_valence_band_eV": 0.15, "below_conduction_band_eV": 3.28, "kind": "shallow acceptor"}]}, "structure": {"cell": {"a": 10.127, "b": 6.215, "c": 7.377, "beta": 133.1}, "sites": [["Ga", "2a", 0, 0, 0], ["Ga", "2a", 0.0972, 0, 0.6761], ["Ga", "2a", 0.5184, 0, 0.0025], ["Ga", "4b", 0.2661, 0.2506, 0.5136], ["Ga", "4b", 0.3446, 0.2446, 0.1737], ["B", "2a", 0.5934, 0, 0.6744], ["N", "2a", 0.3287, 0, 0.0038], ["N", "2a", 0.4301, 0, 0.6711], ["N", "2a", 0.792, 0, 0.9683], ["N", "2a", 0.9101, 0, 0.6752], ["N", "4b", 0.0777, 0.2775, 0.5267], ["N", "4b", 0.1548, 0.2452, 0.1754]], "relaxed_in": "r²SCAN", "starting_structure": "an ordered model of a disordered alloy, made by putting other elements into a structure from the Materials Project or the Crystallography Open Database and relaxing it with the learned potential PET-OMat"}, "ground_state": {"method": "r²SCAN", "program": "our DFT code", "energy_above_hull_meV_per_atom": 136, "magnetic_order": "none"}, "notes_on_the_results": {"notes": ["VASP then relaxed the perfect cell and three of the defect's structures in HSE06, on the same lattice. The perfect cell's atoms moved by up to 0.01 Å, which gained 0.00 eV, and the defect's structures were given the same moves beforehand. The valence-band top is the perfect cell's highest level, moved by r²SCAN's step from its k-point to the true top. The gap of 3.43 eV is HSE06's by our DFT code on r²SCAN's structure, plus the 0.03 eV by which relaxing widened it at the cell's k-point.", "With r²SCAN, VASP also relaxed the states that are stable or nearly so in a larger supercell, of 128 atoms whose images lie 11.9 Å apart, and corrected them likewise. That changed their energies by +0.04 eV at −1. HSE06 wasn't run in that cell, and its energies at those charges are given the same changes.", "As the Fermi level rises through the gap, the defect's charge goes from 0 to −1. (0/−1) is shallow: no deeper state of its hole was found, and a hydrogen-like model with a calculated band mass of 1.3 free-electron masses binds it by roughly 0.15 eV. No positive state was found to be stable in the gap (though the crossing (+1/−1) lies only 0.33 eV inside the valence band).", "Counting from the valence-band top, the study from r²SCAN's energies, in HSE06's gap of 3.40 eV on r²SCAN's structure, has (0/−1) shallow, about 0.15 eV from the valence-band top by a hydrogen-like model.", "At a charge of −1, it has 4 N at 1.79 to 1.89 Å, where B had 4 N at 1.64 to 1.70 Å.", "In HSE06 some of the charge is in a band at a charge of 0, so that state is left out.", "The defect's own relaxation in HSE06 gained 0.03 eV at +1 and 0.01 eV at −1.", "These further numbers aren't settled. A state at a charge of 0 isn't counted, since some of the charge is in a band. If it is counted, then by HSE06's own states, at +1, 0 and −1, (0/−1) lies 0.33 eV above the valence-band top. The energy of so spread a hole depends on the cell. At its one k-point, the perfect crystal's highest filled level lies 0.12 eV below the valence-band top, and the hole gains up to 0.19 eV by exchange with itself.", "A shallow level's depth isn't the hybrid's own, since the model takes its mass and permittivity from the study in r²SCAN. HSE06 often makes so wide a gap too narrow, by a few tenths of an eV or, in the widest, by over 2 eV, so levels may lie further from one edge or both than is given, and one just inside the true gap may be missed."]}, "run_times": {"this_property": ["Our DFT code, r²SCAN single point (16 atoms, 63 k-points): 9 s on 4 vCPUs (AMD EPYC 9R45).", "Our DFT code, HSE06 single point with band energies (16 atoms, 63 k-points, bands at 2 k-points): 90 s on 16 vCPUs (AMD EPYC).", "Our DFT code, r²SCAN single point with band energies (16 atoms, 108 k-points, bands at 4 k-points): 35 s on 4 vCPUs (Intel Xeon).", "Our DFT code, r²SCAN DFPT Γ-point phonons, permittivity and Born charges with their ground state (16 atoms, 100 k-points, further k-points of its own for the field's response): 64 s on 16 vCPUs (AMD EPYC).", "pydefect, finite-size charge corrections, 14 runs: 2 to 4 s each on 4 vCPUs, summing to 45 s.", "Its runs, timed or not, include those on the perfect crystal, and the semilocal search for the defect's structures."]}}